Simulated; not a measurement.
{"series": "Core levels after adsorption of the compounds MF3 on bare W(110)", "what_changes": "the central atom M", "about": "These values are gathered from the members' own records, and the series may have further members that aren't given here. A pair of members is compared in the methods that have both. The methods disagree on it if two put it in opposite orders, each by more than any stated margin, and it's otherwise too close to tell if one is within that margin. Signs are counted likewise. A percentage is null where the mean size is within the margin. Agreement between methods doesn't show that they're right.", "quantities": [{"quantity": "shift of the named atom's line from the free molecule's, in eV", "methods_and_checks": ["Plane-wave PAW DFT in VASP 6.6.1, as the difference of total energies with and without a core hole, corrected on a surface for the hole's periodic images. Each functional takes the same structure, which r²SCAN+rVV10 in our DFT code relaxed, mostly from a learned potential's proposal. Each element's binding energies are tied to one measured line, so the functionals' agreement on their size shows little, and it's their changes between members that test them. The runs have a frozen core, and on our test molecules r²SCAN's 2p shifts of Al, Si, P and S were on average 6 to 7% larger than all-electron PySCF's, by up to 0.6 eV, and some metals' were off by as large a share or more. A small shift whose initial- and final-state parts nearly cancel can be off by a larger one. A member with unlike atoms of an element gives the sort that its note names. Unless the quantity names an element, that atom can be of another element from one member to the next, as the one that binds comes first. Outside metals each face has its own zero, its vacuum level, so a change of binding energy between faces includes that of their potentials, and spectra wouldn't show it as it stands. Members can differ in their site and coverage, and their own records have the known errors."], "members": [{"member": "BF3", "note": "1s of B in BF3, bonded to 3 F, and to 3 W of the surface; counted from free BF3's B bonded to 3 F; its sort is unchecked against measurements", "r²SCAN": -5.21, "RPBE": -5.08, "PBEsol": -4.91}, {"member": "NF3", "note": "1s of N in NF3, bonded to 3 F, and to W of the surface; counted from free NF3's N bonded to 3 F; its sort is unchecked against measurements", "r²SCAN": -4.32, "RPBE": -4.57, "PBEsol": -4.43}], "agreement": {"margin": 0.1, "all methods": {"on_each_member's_sign": {"agree": 2, "disagree": 0}, "on_each_pair's_order": {"agree": 1, "disagree": 0}}, "RPBE against r²SCAN": {"on_each_member's_sign": {"agree": 2, "disagree": 0}, "on_each_pair's_order": {"agree": 1, "disagree": 0}, "mean_difference": -0.06, "mean_absolute_difference_as_percent_of_the_mean_size": 4.0, "mean_absolute_difference_in_changes_between_members_as_percent_of_their_mean_size": 42.7}, "PBEsol against r²SCAN": {"on_each_member's_sign": {"agree": 2, "disagree": 0}, "on_each_pair's_order": {"agree": 1, "disagree": 0}, "mean_difference": 0.095, "mean_absolute_difference_as_percent_of_the_mean_size": 4.3, "mean_absolute_difference_in_changes_between_members_as_percent_of_their_mean_size": 46.1}}}, {"quantity": "F 1s binding energy from the Fermi level, in eV", "methods_and_checks": ["Plane-wave PAW DFT in VASP 6.6.1, as the difference of total energies with and without a core hole, corrected on a surface for the hole's periodic images. Each functional takes the same structure, which r²SCAN+rVV10 in our DFT code relaxed, mostly from a learned potential's proposal. Each element's binding energies are tied to one measured line, so the functionals' agreement on their size shows little, and it's their changes between members that test them. The runs have a frozen core, and on our test molecules r²SCAN's 2p shifts of Al, Si, P and S were on average 6 to 7% larger than all-electron PySCF's, by up to 0.6 eV, and some metals' were off by as large a share or more. A small shift whose initial- and final-state parts nearly cancel can be off by a larger one. A member with unlike atoms of an element gives the sort that its note names. Unless the quantity names an element, that atom can be of another element from one member to the next, as the one that binds comes first. Outside metals each face has its own zero, its vacuum level, so a change of binding energy between faces includes that of their potentials, and spectra wouldn't show it as it stands. Members can differ in their site and coverage, and their own records have the known errors."], "members": [{"member": "BF3", "note": "1s of F in BF3, bonded to B, and to W of the surface; its sort is unchecked against measurements", "r²SCAN": 686.11, "RPBE": 686.05, "PBEsol": 686.12}, {"member": "NF3", "note": "1s of F in NF3, bonded to N; its sort is unchecked against measurements", "r²SCAN": 686.0, "RPBE": 685.9, "PBEsol": 685.97}], "agreement": {"margin": 0.1, "all methods": {"on_each_member's_sign": {"agree": 2, "disagree": 0}, "on_each_pair's_order": {"agree": 1, "disagree": 0}}, "RPBE against r²SCAN": {"on_each_member's_sign": {"agree": 2, "disagree": 0}, "on_each_pair's_order": {"agree": 1, "disagree": 0}, "mean_difference": -0.08, "mean_absolute_difference_as_percent_of_the_mean_size": 0.0, "mean_absolute_difference_in_changes_between_members_as_percent_of_their_mean_size": 36.4}, "PBEsol against r²SCAN": {"on_each_member's_sign": {"agree": 2, "disagree": 0}, "on_each_pair's_order": {"agree": 1, "disagree": 0}, "mean_difference": -0.01, "mean_absolute_difference_as_percent_of_the_mean_size": 0.0, "mean_absolute_difference_in_changes_between_members_as_percent_of_their_mean_size": 36.4}}}, {"quantity": "shift from the substrate's own line, of a surface atom that the species has changed, in eV", "methods_and_checks": ["Plane-wave PAW DFT in VASP 6.6.1, as the difference of total energies with and without a core hole, corrected on a surface for the hole's periodic images. Each functional takes the same structure, which r²SCAN+rVV10 in our DFT code relaxed, mostly from a learned potential's proposal. Each element's binding energies are tied to one measured line, so the functionals' agreement on their size shows little, and it's their changes between members that test them. The runs have a frozen core, and on our test molecules r²SCAN's 2p shifts of Al, Si, P and S were on average 6 to 7% larger than all-electron PySCF's, by up to 0.6 eV, and some metals' were off by as large a share or more. A small shift whose initial- and final-state parts nearly cancel can be off by a larger one. A member with unlike atoms of an element gives the sort that its note names. Unless the quantity names an element, that atom can be of another element from one member to the next, as the one that binds comes first. Outside metals each face has its own zero, its vacuum level, so a change of binding energy between faces includes that of their potentials, and spectra wouldn't show it as it stands. Members can differ in their site and coverage, and their own records have the known errors."], "members": [{"member": "BF3", "note": "4f7/2 of surface W bonded to 10 W, and to F and B of the species; its sort is unchecked against measurements", "r²SCAN": 0.0, "RPBE": 0.0, "PBEsol": 0.01}, {"member": "NF3", "note": "4f7/2 of surface W bonded to 10 W, and to N of the species; its sort is unchecked against measurements", "r²SCAN": -0.21, "RPBE": -0.2, "PBEsol": -0.18}], "agreement": {"margin": 0.1, "all methods": {"on_each_member's_sign": {"agree": 1, "disagree": 0, "too_close_to_tell": 1}, "on_each_pair's_order": {"agree": 1, "disagree": 0}}, "RPBE against r²SCAN": {"on_each_member's_sign": {"agree": 1, "disagree": 0, "too_close_to_tell": 1}, "on_each_pair's_order": {"agree": 1, "disagree": 0}, "mean_difference": 0.005, "mean_absolute_difference_as_percent_of_the_mean_size": 4.8, "mean_absolute_difference_in_changes_between_members_as_percent_of_their_mean_size": 4.8}, "PBEsol against r²SCAN": {"on_each_member's_sign": {"agree": 1, "disagree": 0, "too_close_to_tell": 1}, "on_each_pair's_order": {"agree": 1, "disagree": 0}, "mean_difference": 0.02, "mean_absolute_difference_as_percent_of_the_mean_size": 19.0, "mean_absolute_difference_in_changes_between_members_as_percent_of_their_mean_size": 9.5}}}]}